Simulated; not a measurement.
{"formula": "Y3Ag2Al7", "space_group": "R-3m", "property": "electric field gradients and quadrupole couplings", "method": {"name": "r²SCAN", "program": "dft", "known_error": "In our tests on 74 crystals, 83 quadrupole couplings of various elements lay typically 10% from the measured ones, and within 25% four times in five, though small ones can be far off."}, "notes": ["The gradients are for atoms at rest. Vzz is the tensor's principal value of largest size. A coupling is the size of eQVzz/h, for the isotope's tabulated quadrupole moment Q (Stone, IAEA, INDC(NDS)-0833, 2021). A site's number counts its element's sites in the structure's order."], "caution": "Some of these results are doubtful; see the notes after them.", "structure": {"cell": {"a": 5.536, "c": 26.248}, "sites": [["Y", "3a", 0, 0, 0], ["Y", "6c", 0, 0, 0.1423], ["Ag", "6c", 0, 0, 0.3356], ["Al", "3b", 0, 0, 0.5], ["Al", "18h", 0.1631, 0.8369, 0.2501]], "relaxed_in": "r²SCAN", "starting_structure": "a calculated one from the Materials Cloud three-dimensional crystals database, as copied in the data set Massive Atomic Diversity"}, "values": {"sites": {"Y1": {"Vzz_1e21_V_per_m2": 1.95, "asymmetry": 0.0}, "Y2": {"Vzz_1e21_V_per_m2": 0.97, "asymmetry": 0.0}, "Ag": {"Vzz_1e21_V_per_m2": -2.85, "asymmetry": 0.0}, "Al1": {"Vzz_1e21_V_per_m2": 0.91, "asymmetry": 0.0, "Vzz_axis": "along c", "isotope": "27Al", "quadrupole_coupling_size_MHz": 3.24, "highest_NQR_line_MHz": 0.972}, "Al2": {"Vzz_1e21_V_per_m2": 0.9, "asymmetry": 0.13, "Vzz_axis": "at 70° to its shortest bond (to Ag)", "isotope": "27Al", "quadrupole_coupling_size_MHz": 3.18, "highest_NQR_line_MHz": 0.949}}}, "ground_state": {"method": "r²SCAN", "program": "dft", "energy_above_hull_meV_per_atom": 0, "magnetic_order": "none"}, "notes_on_the_results": {"notes": ["By Löwdin's projections, Al1's p orbital along the axis of Vzz holds 0.67 electrons, and the two across it 0.82 each on average; Al2's p orbital along the axis of Vzz holds 0.71 electrons, and the two across it 0.88 each on average. These counts move charge from anions to cations, so they compare only between sites with like neighbours, and to about 0.03 electron. So small an imbalance says little about the gradient.", "At Y1, Y2 and Ag, a coarser mesh of k-points may change the gradient by up to a quarter, or by 0.04 × 10²¹ V/m² where it is small."]}, "run_times": {"this_property": ["r²SCAN single point with electric field gradients (12 atoms, 864 k-points): 5 s on 16 vCPUs (AMD EPYC).", "r²SCAN single point with electric field gradients (12 atoms, 392 k-points): 18 s on 4 vCPUs (AMD EPYC).", "r²SCAN single point (12 atoms, 392 k-points): 19 s on 4 vCPUs (Intel Xeon).", "Together these used 3.8 vCPU-minutes."]}}